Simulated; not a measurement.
{"formula": "YZn2", "space_group": "Imma", "property": "optical response and colour of a metal", "method": {"name": "r²SCAN", "program": "dft", "known_error": "In our tests on 21 metals, its reflectance near 633 nm missed the measured one by 4 percentage points in the median, but by 19 to 28 in copper, TiN and AuAl₂, and in an earlier test by 38 in VN."}, "notes": ["The spectrum is that of independent particles, without local fields or spin–orbit coupling. The free electrons' damping isn't calculated, but taken as 0.1 eV. The transitions between bands are smeared by 0.1 eV, and their lifetimes, which would smooth peaks and dips, are left out.", "A reflectance is a flat surface's at normal incidence, and the colour is that of its mirror reflection in daylight. They and ε are means over polarisations. The film is free-standing and has that mean ε, and the sunlight is AM1.5G. The sphere is far smaller than the wavelength, and a value for a range is a mean over photon energy.", "The lowest plasmon is taken as the first energy at which ε₁ rises through zero with an ε₂ under 2, or under 5 if that zero is sharp. The strongest peak of energy loss can lie far higher. Over 8 eV ε₁ often grazes zero, so the plasmon can be many eV wide, and another zero could have counted. Its energy hasn't been tested against measurement."], "structure": {"cell": {"a": 4.426, "b": 7.1, "c": 7.53}, "sites": [["Y", "4e", 0, 0.25, 0.0285], ["Zn", "8h", 0, 0.0427, 0.666]], "relaxed_in": "r²SCAN", "starting_structure": "a calculated one from the Open Quantum Materials Database"}, "values": {"unscreened_plasma_energy_of_free_electrons_eV": 4.12, "least_unscreened_plasma_energy_over_polarisations_eV": 3.79, "polarisation_of_plasmon_and_onset": "along a", "lowest_plasmon_eV": 13.16, "interband_onset_eV": null, "reflectance_percent": {"450 nm": 42, "550 nm": 52, "633 nm": 56, "650 nm": 57}, "permittivity_at_633_nm": {"ε1": -6.2, "ε2": 12}, "interband_ε2": {"0.5 eV": 61, "0.75 eV": 58, "1 eV": 38, "1.25 eV": 23, "1.5 eV": 20, "2 eV": 12, "3 eV": 7.7, "5 eV": 8.6}, "plasmonic_quality_−ε1/ε2_at_633_nm": 0.5, "colour_CIELAB": {"L*": 77, "a*": 3, "b*": 10, "C*": 10}, "sunlight_absorbed_by_an_opaque_piece_percent": 39, "daylight_through_a_10_nm_film_percent": 40, "width_of_hyperbolic_range_eV": 0.0, "absorption_of_a_small_sphere_in_water_um2_per_um3": {"400 to 700 nm": 25, "700 to 1350 nm": 6.1}, "mean_interband_ε2_from_800_to_2500_nm": 38}, "ground_state": {"method": "r²SCAN", "program": "dft", "energy_above_hull_meV_per_atom": 0, "magnetic_order": "none"}, "notes_on_the_results": {"notes": ["The free electrons' plasma energy is 4.12 eV (4.7 along a, 3.8 along b and 3.8 along c). The plasmon is given for light polarised along a, where the crystal conducts best. That polarisation's ε₁ first rises through zero at 2.37 eV, but with an ε₂ of 7.3 that is too damped to count as a plasmon. The lowest zero that is sharp, or has little loss, is the plasmon at 13.16 eV.", "Up to 8 eV, the mean ε₂ of the transitions between bands has a local peak of 12 at 4.4 eV. For light polarised along a, the ε₂ of the transitions between bands is already over 1 at 0.3 eV, the lowest energy that is looked at, so no onset is given. A clear window, in which it stays under 1 just above the plasmon, is looked for only where the plasmon lies under 5 eV.", "At 633 nm, by axis, ε is −0.74 + 8.8i along a, −11 + 15i along b and −7.1 + 13i along c. Depending on the polarisation, it reflects 42% along a, 66% along b and 60% along c, a contrast of 24 points.", "The absorption of a small sphere of it in water has no strong, clear peak between 0.5 and 5 eV, but rises to 64 μm² per μm³ by 5 eV. The sphere's plasmon needs ε₁ near −3.5 and a small ε₂.", "From 2.37 eV to 3.72 eV, ε₁ is negative for one polarisation and positive for another, and that is the widest of several such stretches. But to count as hyperbolic it has to be larger in size than ε₂ in both, and no such range is 0.05 eV wide. Within that stretch it comes nearest at 2.76 eV, where ε is 3.0 + 7.5i along a, −2.8 + 9.2i along b and −2.3 + 9.0i along c."]}, "run_times": {"this_property": ["r²SCAN single point with independent-particle optics (6 atoms, 540 k-points, 45 empty bands, k·p interpolation between the k-points): 8.9 min on 4 vCPUs (AMD EPYC)."]}}